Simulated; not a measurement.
{"formula": "Rb(O2)F2", "space_group": "P-1", "property": "electric field gradients and quadrupole couplings", "method": {"name": "r²SCAN+rVV10", "program": "dft", "known_error": "In our tests on 74 crystals, none a known magnet or with a U, 83 quadrupole couplings lay typically 10% from the measured ones, but small ones can be far off, and in four salts with nearly degenerate d orbitals Fe's Mössbauer splittings were mostly 1.6 to 3 times too large."}, "notes": ["The gradients are for atoms at rest. Vzz is the tensor's principal value of largest size. A coupling is the size of eQVzz/h, for the isotope's tabulated quadrupole moment Q (Stone, IAEA, INDC(NDS)-0833, 2021).", "The gradients are those of the magnetic state, whose order, uneven filling of the orbitals or slight distortion can give a site a gradient or an asymmetry that the structure's symmetry forbids. Where it makes a site's atoms differ, the largest is given. An NQR line leaves out the hyperfine field of that order, which would split it.", "The remaining notes are on the crystal's structure and ground state.", "Where the moments lie on non-metals, the gap in r²SCAN+rVV10 can be far narrower than a hybrid functional's.", "r²SCAN+rVV10 can choose the wrong magnetic order, or give one to a crystal that really has none."], "caution": "The crystal's structure or ground state is in some doubt; see the notes after the results.", "structure": {"cell": {"a": 3.919, "b": 4.027, "c": 6.145, "alpha": 79.29, "beta": 76.53, "gamma": 65.81}, "sites": [["Rb", "1a", 0, 0, 0], ["O", "2i", 0.4968, 0.6437, 0.5049], ["F", "2i", 0.2694, 0.3163, 0.2393]], "relaxed_in": "r²SCAN+rVV10", "starting_structure": "a calculated one from the Alexandria database"}, "values": {"sites": {"Rb": {"Vzz_1e21_V_per_m2": -3.28, "asymmetry": 0.43, "Vzz_axis": "at 84° to its shortest bond (to F)", "isotope": "87Rb", "quadrupole_coupling_size_MHz": 10.6, "highest_NQR_line_MHz": 5.45}, "O": {"Vzz_1e21_V_per_m2": -13.4, "asymmetry": 0.61, "isotope": "17O", "quadrupole_coupling_size_MHz": 8.29, "highest_NQR_line_MHz": 2.34}, "F": {"Vzz_1e21_V_per_m2": 12.1, "asymmetry": 0.04}}}, "ground_state": {"method": "r²SCAN+rVV10", "program": "dft", "energy_above_hull_meV_per_atom": 65, "magnetic_order": "antiferromagnetic", "kind_of_order_is_decided_in_this_method": false}, "notes_on_the_results": {"notes": ["The remaining notes are on the crystal's structure and ground state.", "The crystal's relaxation began in space group C2/m with 5 atoms in the primitive cell, and didn't keep that symmetry.", "Started from a learned potential's guess instead, DFT relaxes the crystal into another form, with space group C2/m and 14.60 Å³ per atom, which is 14 meV per atom lower, and which the energy above the hull doesn't count.", "The magnetic order is undecided, since the lowest states are too close to rank with confidence.", "The pattern of the opposed spins is in doubt, since the order that was lowest in rougher runs seems to lack a change of structure by which the ground state gained. The gap depends on the order: in r²SCAN+rVV10 and on the same k-points, another state, with a net moment of 1.0 μB per formula unit, has a gap that is 0.14 eV narrower."]}, "run_times": {"this_property": ["r²SCAN+rVV10 single point with electric field gradients (10 atoms, 240 k-points, spin-polarised): 12 s on 16 vCPUs (AMD EPYC)."]}}